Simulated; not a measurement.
{"material": "amorphous Zr₀.₉Sc₀.₁O₁.₉₅ on GaN", "family": "amorphous insulators on GaN and silicon carbide", "design": {"channel": "GaN", "host": "Zr", "guest": "Sc", "share": 0.1, "nitrogen": 0}, "what": "band alignment of amorphous Zr₀.₉Sc₀.₁O₁.₉₅ on GaN(0001)", "method": "The line-up is the mean of 10 stacks in r²SCAN, and the insulator's edges are the median of 6 vibrating cells in dielectric-dependent PBE0. All were quenched with the learned potential PET-MAD. The channel's edges are HSE06's, with spin–orbit coupling. The code is our DFT code, but for the channel's lattice and spin–orbit shift and the permittivity, which are VASP's. The interfaces are abrupt, with no interlayer. A stack has a gap if r²SCAN gives it over 0.3 eV at its one k-point. The others are averaged in, and the barriers are unsound if they are the majority. The optical permittivity is from r²SCAN in VASP.", "check_against_measurements": {"summary": "Barriers for holes were compared with 18 photoemission values from three groups, mostly of simple oxides on GaN. A change of insulator within one group's values was 0.63 eV off, against 1.03 eV for predicting no change, but among the metal oxides alone it was hardly better than predicting no change. Barriers for electrons failed the same check (1.6 eV off, no better than no change), and oxynitrides, the interface's own dipole and the other properties are unchecked.", "properties": {"barrier for holes": {"bar": "missed, with an error in a change of 0.63 eV, where 0.5 was allowed and predicting no change gives 1.03", "least_change_taken_as_resolved": "0.65 eV"}}, "failed": {"barrier for electrons": "an error in a change of 1.63 eV, against a bar of 0.50 and 1.60 for predicting no change"}}, "known_limit": "Against 12 measured cases on GaN and SiC, ten of this method's conduction edges were within about 0.8 eV, as often high as low. MgO's was about 3 eV too low, and that of an oxide of Al and Ti 1.5 eV too high. So a change in the barrier for electrons between insulators was no better than predicting none.", "caveats": ["By our own rule, a cell is partly crystallised if its cations' strongest Bragg peak is over half a perfect crystal's. Glassy ones have 0.15 to 0.4 of it, and some lie between.", "The hybrid's gaps of these glasses can miss those of real films by about 2 eV either way. Silica's is 9.9 eV against a measured 8.9 (Afanas'ev and Stesmans, 2000), and MgO's barriers on GaN are 2.3 eV for holes and 0.1 for electrons, against a measured 1.2 and 2.8 (Supardan and colleagues, 2019)."], "against_photoemission": "This very pair wasn't compared. In the check's ZrO₂ on GaN, the insulator's conduction edge over the channel's valence edge is 0.32 eV below one group's measured value, and the barrier for holes is 0.75 eV above one group's measured value. This design may miss by another amount.", "percent_of_stacks_with_a_gap": 100.0, "channel_gap_ev": 3.154, "values": {"electron_barrier_ev": 1.318, "hole_barrier_ev": 1.149, "insulator_gap_ev": 5.62, "density_g_cm3": 5.049, "optical_permittivity": 4.449}, "standard_errors_of_sampling": {"electron_barrier_ev": 0.092, "hole_barrier_ev": 0.102, "insulator_gap_ev": 0.111, "density_g_cm3": 0.067, "optical_permittivity": 0.065}, "partly_crystallised_but_counted_with_the_rest": {"stacks": "2 of 10", "cells_of_the_glass": "0 of 6"}, "definitions": "The barrier for holes is the channel's valence edge less the insulator's, and that for electrons is the insulator's conduction edge less the channel's. By our own rule, the glass's valence edge passes over one filled level for every 20 anions, which in oxides usually puts it 0.2 to 0.7 eV under the highest, and with nitrogen can put it further. Its conduction edge passes over up to as many empty levels that are spread over fewer than ten atoms.", "run_times": ["r²SCAN and HSE06 on the channel's crystal in our DFT code (4 atoms): 11 s on 16 vCPUs (Intel Xeon).", "melt, quench and vibrations of the glass with PET-MAD, 6 runs (103 atoms): 1,187 to 2,094 s each on 4 vCPUs (AMD EPYC, Intel Xeon).", "r²SCAN relaxation of the glass in our DFT code, 6 runs (103 atoms): 127 to 1,680 s each on 16 vCPUs (AMD EPYC, Intel Xeon).", "levels of the glass in our DFT code, once with HSE06 and twice with dielectric-dependent PBE0, 6 runs (103 atoms): 206 to 635 s each on 16 vCPUs (AMD EPYC, Intel Xeon).", "melt and quench of the insulator on the channel with PET-MAD, 10 runs (283 atoms): 643 to 2,051 s each on 16 vCPUs (AMD EPYC, Intel Xeon).", "r²SCAN relaxation of the stack in our DFT code, 10 runs (373 atoms): 354 to 1,559 s each on 16 vCPUs (AMD EPYC, Intel Xeon)."]}